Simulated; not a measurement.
{"formula": "Pm3AuO6", "space_group": "P-1", "property": "relaxed structure and formation energy", "method": {"name": "r²SCAN", "program": "our DFT code", "known_error": "On compounds of trivalent lanthanides with 4f in the core in our tests, it missed measured volumes by 1.5% and five formation enthalpies by 0.1 eV per atom on average. Its competing phases and elements may have used any of our builds. Put on one zero, their energies agreed within 0.13 meV per atom in nine of ten, but about one magnetic run in fifty ended in another state."}, "notes": ["A learned potential took the relaxation's first steps, and DFT finished it. No distortion of lower symmetry was looked for, except any that an order of spins or orbitals brings, so the crystal may be unstable against one.", "The values with spin–orbit coupling rest on a further run, with no atom moved. All the others leave it out.", "The hull is built from a list of measured and predicted phases of these elements, in the same method. Most of those were relaxed by a learned potential and then loosely by DFT, which in a few left the potential's cell as it was.", "The density takes Pm's mass number as 145.", "A label such as Pm1 counts that element's sites, in the structure's order.", "The formation energy is relative to double hcp Pm, fcc Au and O₂ molecules.", "Our list of phases has no other structure of this formula, so none was compared.", "Pm is calculated as trivalent, with its 4f electrons held in the core, so their moment and levels are left out. Its PAW file is pslibrary's, regenerated with an added f projector that was set by agreement with VASP.", "Holding 4f in the core leaves false steps in formation energy from one lanthanide to the next. In our tests against measurement, and relative to La₂O₃, the sesquioxides in plain r²SCAN are bound too weakly by 0.4 eV for each Pr, 0.25 for Nd and 0.1 for Sm, and too strongly by up to 0.1 for Tb to Er and 0.2 for Tm. Gd's and Lu's, with 4f in the valence, are 0.15 and 0.2 too weak on that scale. The steps are smaller in alloys. The energy above the hull mostly cancels these steps. A frozen 4f shell overstates the lanthanides' contraction. In our r²SCAN tests against measured cells, insulators' volumes were typically 2% too large with Pr or Nd and 1 to 2% too small with Dy to Tm, against 0.5% too large with Y, La or Lu.", "Promethium has no stable isotope, so this crystal is radioactive.", "The gap in r²SCAN is usually too narrow, but the 4f levels that are left out, above all Pr's and Tb's, can really lie inside a wide gap, and make the real one narrower still.", "Its values with spin–orbit coupling are our DFT code's without it, plus the changes that VASP finds in r²SCAN, since our DFT code can't add it with our PAW files that hold 4f electrons in the core."], "values": {"formation_energy_eV_per_atom": -2.889, "energy_above_hull_meV_per_atom": 0, "band_gap_eV": 2.23, "gap_is_direct": false, "least_direct_gap_eV": 2.25, "density_g_per_cm3": 8.2, "volume_Å3_per_atom": 14.74, "magnetic_order_without_4f_moments": "none", "formation_energy_with_spin_orbit_eV_per_atom": -2.888, "band_gap_with_spin_orbit_eV": 2.21, "least_direct_gap_with_spin_orbit_eV": 2.25, "dimensions_of_bonding": 3, "is_polar": false, "nearest_neighbours_Å": {"Au–O": 2.0, "Pm–O": 2.28}, "neighbours": {"Pm1": "8 O (4 at 2.38, 2 at 2.40 and 2 at 3.08 Å) [distorted PmO₈ cube]", "Pm2": "7 O at 2.28 to 2.63 Å [1 more O at 3.55 Å]", "Au": "4 O (2 at 2.00 and 2 at 2.02 Å) [AuO₄ square]", "O1": "1 Au at 2.00 Å and 3 Pm (2 at 2.40 and 1 at 2.41 Å)", "O2": "1 Au at 2.02 Å and 4 Pm (2 at 2.44, 1 at 2.63 and 1 at 3.08 Å)", "O3": "4 Pm (1 at 2.28, 1 at 2.35 and 2 at 2.38 Å)"}, "shortest_distances_of_other_pairs_Å": {"Pm–Au": 3.26, "Pm–Pm": 3.6, "Au–Au": 3.77}, "lowest_mixture_of_other_formulas": [{"formula": "Pm2O3", "space_group": "Ia-3", "share_of_atoms": 0.5, "formation_energy_eV_per_atom": -3.675, "structure_is_from": "the Materials Project"}, {"formula": "PmAuO3", "space_group": "Pbcm", "share_of_atoms": 0.5, "formation_energy_eV_per_atom": -2.053, "structure_is_by_analogy": true}], "energy_above_that_mixture_meV_per_atom": -26}, "structure": {"cell": {"a": 3.774, "b": 5.659, "c": 7.086, "alpha": 90.95, "beta": 103.1, "gamma": 91.03}, "sites": [["Pm", "1a", 0, 0, 0], ["Pm", "2i", 0.3896, 0.4721, 0.7327], ["Au", "1b", 0, 0, 0.5], ["O", "2i", 0.1294, 0.7898, 0.2978], ["O", "2i", 0.1528, 0.2955, 0.38], ["O", "2i", 0.4852, 0.7446, 0.9814]], "relaxed_in": "r²SCAN", "before_relaxation": {"source": "a guess, made by putting other elements into another crystal's structure, and relaxing or resizing it with learned potentials", "space_group": "P-1", "cell": {"a": 3.794, "b": 5.648, "c": 7.024, "alpha": 91.15, "beta": 102.9, "gamma": 90.84}, "sites": [["Pm", "1a", 0, 0, 0], ["Pm", "2i", 0.3913, 0.4711, 0.7337], ["Au", "1b", 0, 0, 0.5], ["O", "2i", 0.1269, 0.7936, 0.2953], ["O", "2i", 0.154, 0.3012, 0.3847], ["O", "2i", 0.483, 0.7437, 0.9796]]}}, "notes_on_the_results": {"notes": ["Through its 8 O, Pm1 shares edges with 10 Pm and 2 Au, and corners with 2 Pm. Through its 7 O, Pm2 shares edges with 9 Pm and 1 Au, and corners with 1 Pm and 3 Au. Through its 4 O, Au shares edges with 4 Pm, and corners with 6 Pm.", "The relaxed crystal is itself among the listed phases, one built by analogy with a form of Sm₃AuO₆.", "No moments survive from a start with parallel spins.", "The band gap is indirect, from the zone-boundary point k = (0, 0.5, −0.5) to the zone-boundary point k = (0, 0.5, 0). The least direct gap lies at the zone-boundary point k = (0, 0.5, −0.5). Here k is in the reciprocal axes of the conventional cell.", "In VASP's r²SCAN, the gap with spin–orbit coupling is 2.19 eV, against 2.22 eV without it."]}, "run_times": {"relaxation_and_ground_state": ["The learned potential PET-OMat, first guess at the structure, which DFT may not use (10 atoms): 10 s on 4 vCPUs (Intel Xeon).", "Our DFT code, r²SCAN single point (10 atoms, 72 k-points, spin-polarised): 17 s on 4 vCPUs (Intel Xeon).", "Our DFT code, r²SCAN single point (10 atoms, 288 k-points): 12 s on 16 vCPUs (Intel Xeon).", "Our DFT code, r²SCAN relaxation (10 atoms, 72 k-points, 6 steps): 8 s on 16 vCPUs (Intel Xeon).", "Our DFT code, r²SCAN single point with band energies (10 atoms, 72 k-points, bands at 208 k-points): 13 s on 16 vCPUs (Intel Xeon).", "Our DFT code, r²SCAN single point with band energies (10 atoms, 72 k-points, bands at 14 k-points): 12 s on 4 vCPUs (Intel Xeon)."]}}